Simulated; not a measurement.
{"property": "core-level binding energies and their shifts (XPS)", "surface": "bare NiSi(010), in the setting Pnma, whose b is the shortest axis", "species": "EtCOOH (propionic acid), after a reaction on the surface. It is split into C3H5O (bonded to the surface's Ni and Si) and OH (bonded to the surface's Si). Within the adsorbate 1 C–O bond opened.", "structure_from": "r²SCAN+rVV10 in our DFT code relaxed it, after a search with a learned potential. That search was for the whole adsorbate and met this product on the way, so other products may lie lower, and the barrier to it wasn't calculated. In that functional it lies at -2.87 eV from the clean slab and the free adsorbate.", "series": ["Core levels of the products of the adsorption of the carboxylic acids, RCOOH, on bare NiSi(010), in the setting Pnma, whose b is the shortest axis, changing the group R", "Core levels of the products of the adsorption of ethyl compounds, EtX, on bare NiSi(010), in the setting Pnma, whose b is the shortest axis, changing the head group X", "Core levels of the products of the adsorption of EtCOOH on bare silicides and aluminides, changing the compound"], "slab": "The slab was cut from the bulk crystal, with 5 atomic layers. The lowest 2 are held at the bulk's places. Here its cell has 40 Ni, 40 Si, 3 C, 2 O and 6 H in all, on 1.13 nm², which makes 0.89 of the added species per nm². This five-layer slab takes a (1×2) distortion of up to 0.5 Å, which is calculated and not a measured one, and an adsorbate can change it. The clean face is metastable, as a rearranged form of a slab of 80 atoms lies about 0.1 eV lower in r²SCAN+rVV10.", "definition": "A binding energy is the energy that takes one electron out of that atom's core shell, with the other electrons relaxed and the nuclei held, as in the main line of an X-ray photoelectron spectrum (XPS). It counts from the Fermi level. For a shift from a gas, the clean face's work function is added. A shift is this line less the other, so that a positive one is a higher binding energy. Its initial-state part is the change in the depth of the shell's Kohn–Sham level without a hole, and its final-state part is the rest, which is negative where the hole is better screened. Satellites, multiplets and vibrations are left out.", "method": "Plane-wave PAW DFT in VASP 6.6.1, in r²SCAN, RPBE and PBEsol, all on that one structure, with a cutoff of 450 eV, real-space projectors, Gaussian smearing of 0.15 eV, a shifted 3×3 mesh, and the Coulomb kernel cut off across the vacuum. The PAW files are Ni, Si_GW, C, O and H. Each energy is the difference of two self-consistent total energies, with and without the hole (ΔSCF). The hole is spherical and has no spin, and the rest of the core is frozen. The runs have no spin. The electron goes to the Fermi level. Our own classical correction, for a charge and its mirror image with the calculated dipole, takes out the repulsion of the hole's periodic images. Charges are Bader's, from critic2, and count the hole's own. They're only a rough guide to a shift, since a hole makes its atom's basin swell, and the border between two atoms of one element moves easily. So a species' gain of Bader electrons overstates what the hole draws from the slab, most of all where its atom is bonded to the surface. A bond here is a distance within about 0.4 Å of the sum of two covalent radii.", "scale": "The calculation gives only differences, so each functional is made to match one measured line of each element, which no shift depends on: O 1s at 539.9 eV in H2O gas (as given by Ozaki et al., 2016); C 1s at 290.84 eV in CH4 gas (as given by Wang and Chong, 2025); Ni 2p3/2 at 852.8 eV from the Fermi level in NiAl (as given by Hsu et al., 1988); Si 2p3/2 at 107.1 eV in SiH4 gas (our estimate from the 107.3 eV that Ozaki et al., 2016 give for Si 2p, which we take for the doublet's centre).", "known_errors": "Our lab check was on faces of metals, clean and with atoms or small molecules. r²SCAN missed 19 measured shifts of the substrate's own top atoms by 0.07 eV on average, or 20% of their mean size (RPBE by 0.06 eV and PBEsol by 0.06 eV), and by 0.1 at most, and had the right sign in 15 of the 15 of 0.2 eV or more. It missed 34 binding energies by 0.20 eV on average, or 0.05% (RPBE by 0.26 eV and PBEsol by 0.27 eV), and by 0.7 at most. In a change of those from one species or surface to another it missed by 0.29 eV, or 23% of the changes' mean size. That met our own marks. It had no case like this one, with such a species on this sort of substrate, so these values' errors may be larger. The scale of Ni is set in a metallic crystal, and carries over to other materials less well. On such scales r²SCAN's binding energies of gases were off from measurements by -0.1 to +0.1 eV for Sn, -1.2 to -0.3 eV for Ti, -1.1 to -0.3 eV for Cr, +0.3 to +0.4 eV for Fe and +0.2 to +0.9 eV for Co (at most 0.3%), and no other element was tested. A distance between such a line and another element's has that error too, and shifts between like compounds should be surer. On the molecules by which we chose the PAW files, r²SCAN's shifts differed on average from those of all-electron PySCF, whose whole core relaxes, by 0.03 eV for O (2%; 8 molecules; 0.05 eV in the final-state part alone), 0.05 eV for C (1%; 10 molecules; 0.03 eV in the final-state part alone), 0.08 eV for Ni (8%; 3 molecules; 0.23 eV in the final-state part alone) and 0.18 eV for Si (7%; 6 molecules; 0.11 eV in the final-state part alone). In tests on Al, Cu or Ru, a line moved by 0.02 eV on average and 0.07 at most with the holes twice as far apart, at the same coverage (6 holes, in PBEsol); by 0.01 eV on average and 0.02 at most with a finer k-mesh (6 holes, in PBEsol); by 0.04 eV on average and 0.14 at most with a cutoff of 600 eV and exact projectors (6 holes, in r²SCAN). At the top of a tall species the holes' distance moved one by 0.11 eV. No thicker slab of a metal was tested. No shift of a surface species from a free molecule was checked against measurements, and such a one also has the error of the face's vacuum level. The lines are for this coverage, and include the field of the species in the other cells. In three PBEsol tests outside metals, a quarter of the coverage moved a line by 0.14 to 0.37 eV, or 14 to 27% of the species' change to the vacuum level. A line also depends on its structure: bonds 0.02 Å shorter moved one molecule's Hf 4f by 0.22 eV.", "substrate": {"about": "Its own lines are of a hole in a supercell of 96 atoms of the bulk crystal, at the slab's calculated lattice. The scales' crystals have lattices of their own, so even a pure metal's line can differ a little from the one that sets its scale.", "binding_energy_eV": {"Ni 2p3/2": {"r²SCAN": 853.74, "RPBE": 853.68, "PBEsol": 853.66}, "Si 2p3/2": {"r²SCAN": 99.57, "RPBE": 99.68, "PBEsol": 99.77}}, "clean_face's_work_function_eV": {"r²SCAN": 4.72, "RPBE": 4.54, "PBEsol": 4.73}, "work_function_with_the_species_in_r²SCAN_eV": 4.68}, "lines": [{"line": "O 1s", "atom": "O1", "which_is": "O in C3H5O, bonded to C, and to Si of the surface", "atoms_like_it_with_itself": 1, "bond_lengths_ang": {"C": [1.39], "surface Si": [1.69]}, "hydrogen_bonds": ["accepted from O, 2.04 Å from the H"], "height_over_the_clean_face's_outermost_heavy_atom_ang": 1.4, "binding_energy_eV": {"r²SCAN": 531.39, "RPBE": 531.38, "PBEsol": 531.57}, "shifts": [{"from": "free EtCOOH's O bonded to C", "eV": {"RPBE": -2.04, "PBEsol": -1.83}, "initial-state_part_in_r²SCAN_eV": 1.6, "final-state_part_in_r²SCAN_eV": -3.54}], "in_r²SCAN": {"bader_charge_without_and_with_the_hole_e": [-1.38, -0.85], "species'_gain_of_bader_electrons_with_the_hole": 0.67, "correction_for_the_hole's_images_already_included_eV": 0.0}}, {"line": "C 1s", "atom": "C2", "which_is": "C in C3H5O, bonded to O and C, and to Si and Ni of the surface", "atoms_like_it_with_itself": 1, "bond_lengths_ang": {"O": [1.39], "C": [1.5], "surface Si": [1.86], "surface Ni": [2.15]}, "height_over_the_clean_face's_outermost_heavy_atom_ang": 1.4, "binding_energy_eV": {"r²SCAN": 284.23, "RPBE": 284.28, "PBEsol": 284.48}, "shifts": [{"from": "free EtCOOH's C bonded to 2 O and C", "eV": {"r²SCAN": -6.02, "RPBE": -5.86, "PBEsol": -5.66}, "initial-state_part_in_r²SCAN_eV": -1.18, "final-state_part_in_r²SCAN_eV": -4.84}], "in_r²SCAN": {"bader_charge_without_and_with_the_hole_e": [-0.26, -0.85], "species'_gain_of_bader_electrons_with_the_hole": 0.92, "correction_for_the_hole's_images_already_included_eV": 0.0}}, {"line": "O 1s", "atom": "O3", "which_is": "O in OH, bonded to H, and to Si of the surface", "atoms_like_it_with_itself": 1, "bond_lengths_ang": {"H": [0.97], "surface Si": [1.65]}, "hydrogen_bonds": ["donated to O, 2.04 Å from the H"], "height_over_the_clean_face's_outermost_heavy_atom_ang": 1.7, "binding_energy_eV": {"r²SCAN": 531.24, "RPBE": 531.23, "PBEsol": 531.28}, "shifts": [{"from": "free EtCOOH's O bonded to H and C", "eV": {"r²SCAN": -4.04, "RPBE": -4.11, "PBEsol": -4.0}, "initial-state_part_in_r²SCAN_eV": -0.97, "final-state_part_in_r²SCAN_eV": -3.07}], "in_r²SCAN": {"bader_charge_without_and_with_the_hole_e": [-1.48, -0.92], "species'_gain_of_bader_electrons_with_the_hole": 0.39, "correction_for_the_hole's_images_already_included_eV": -0.01}}, {"line": "C 1s", "atom": "C4", "which_is": "C in C3H5O, bonded to 2 H and 2 C", "atoms_like_it_with_itself": 1, "bond_lengths_ang": {"H": [1.09, 1.1], "C": [1.5, 1.53]}, "height_over_the_clean_face's_outermost_heavy_atom_ang": 2.7, "binding_energy_eV": {"r²SCAN": 284.32, "RPBE": 284.4, "PBEsol": 284.39}, "shifts": [{"from": "free EtCOOH's C bonded to 2 H and 2 C", "eV": {"r²SCAN": -2.39, "RPBE": -2.41, "PBEsol": -2.33}, "initial-state_part_in_r²SCAN_eV": 0.0, "final-state_part_in_r²SCAN_eV": -2.39}], "in_r²SCAN": {"bader_charge_without_and_with_the_hole_e": [0.08, -1.06], "species'_gain_of_bader_electrons_with_the_hole": 0.57, "correction_for_the_hole's_images_already_included_eV": -0.09}}, {"line": "C 1s", "atom": "C5", "which_is": "C in C3H5O, bonded to 3 H and C", "atoms_like_it_with_itself": 1, "bond_lengths_ang": {"H": [1.09, 1.09, 1.09], "C": [1.53]}, "height_over_the_clean_face's_outermost_heavy_atom_ang": 3.8, "binding_energy_eV": {"r²SCAN": 284.36, "RPBE": 284.47, "PBEsol": 284.4}, "shifts": [{"from": "free EtCOOH's C bonded to 3 H and C", "eV": {"r²SCAN": -1.86, "RPBE": -1.88, "PBEsol": -1.82}, "initial-state_part_in_r²SCAN_eV": 0.12, "final-state_part_in_r²SCAN_eV": -1.98}], "in_r²SCAN": {"bader_charge_without_and_with_the_hole_e": [0.02, -1.1], "species'_gain_of_bader_electrons_with_the_hole": 0.52, "correction_for_the_hole's_images_already_included_eV": -0.24}}, {"line": "Ni 2p3/2", "atom": "Ni6", "which_is": "surface Ni bonded to 4 Si, and to C of the species", "atoms_like_it_with_itself": 1, "bond_lengths_ang": {"Si": [2.24, 2.24, 2.25, 2.29], "species C": [2.15]}, "height_over_the_clean_face's_outermost_heavy_atom_ang": 0.0, "binding_energy_eV": {"r²SCAN": 852.99, "RPBE": 852.95, "PBEsol": 852.95}, "shifts": [{"from": "the substrate's own line", "eV": {"r²SCAN": -0.75, "RPBE": -0.72, "PBEsol": -0.72}, "initial-state_part_in_r²SCAN_eV": -0.75, "final-state_part_in_r²SCAN_eV": 0.0}], "in_r²SCAN": {"bader_charge_without_and_with_the_hole_e": [-0.41, -0.05], "correction_for_the_hole's_images_already_included_eV": 0.0}}, {"line": "Si 2p3/2", "atom": "Si7", "which_is": "surface Si bonded to 4 Ni and Si, and to O of the species", "atoms_like_it_with_itself": 2, "bond_lengths_ang": {"Ni": [2.27, 2.33, 2.37, 2.38], "Si": [2.59], "species O": [1.65]}, "height_over_the_clean_face's_outermost_heavy_atom_ang": 0.1, "binding_energy_eV": {"r²SCAN": 99.73, "RPBE": 99.79, "PBEsol": 99.88}, "shifts": [{"from": "the substrate's own line", "eV": {"r²SCAN": 0.16, "RPBE": 0.12, "PBEsol": 0.11}, "initial-state_part_in_r²SCAN_eV": -0.1, "final-state_part_in_r²SCAN_eV": 0.26}], "in_r²SCAN": {"bader_charge_without_and_with_the_hole_e": [1.23, 0.54], "correction_for_the_hole's_images_already_included_eV": 0.0}}, {"line": "Si 2p3/2", "atom": "Si8", "which_is": "surface Si bonded to 4 Ni and Si, and to C of the species", "atoms_like_it_with_itself": 1, "bond_lengths_ang": {"Ni": [2.24, 2.29, 2.32, 2.5], "Si": [2.58], "species C": [1.86]}, "height_over_the_clean_face's_outermost_heavy_atom_ang": 0.1, "binding_energy_eV": {"r²SCAN": 99.0, "RPBE": 99.1, "PBEsol": 99.22}, "shifts": [{"from": "the substrate's own line", "eV": {"r²SCAN": -0.57, "RPBE": -0.57, "PBEsol": -0.54}, "initial-state_part_in_r²SCAN_eV": -0.58, "final-state_part_in_r²SCAN_eV": 0.01}], "in_r²SCAN": {"bader_charge_without_and_with_the_hole_e": [1.02, 0.18], "correction_for_the_hole's_images_already_included_eV": 0.0}}], "agreement_of_the_functionals": {"shifts_whose_sign_they_agree_on": 8, "shifts_whose_sign_they_disagree_on": 0, "their_mean_span": "0.12 eV, or 5% of the shifts' mean size"}, "clean_face's_top_atoms'_binding_energies_in_r²SCAN_eV": ["Si bonded to 4 Ni and Si, 0.0 Å deep: 98.99", "Ni bonded to 4 Si, 0.0 Å deep: 852.90", "Si bonded to 5 Ni, 0.0 Å deep: 99.49", "Ni bonded to 5 Si, 0.1 Å deep: 852.82", "Ni bonded to 6 Si, 1.4 Å deep: 853.49", "Si bonded to 6 Ni and Si, 1.7 Å deep: 99.35", "Ni bonded to 6 Si, 2.0 Å deep: 853.55"], "structure": {"about": "In Å, with z along the outward normal. The atoms with lines are numbered, and the rest of the species and the slab's nearest atoms follow.", "cell_ang": [[10.179, 0.0, 0.0], [0.0, 11.095, 0.0], [0.0, 0.0, 22.0]], "atoms": ["O1 0.00 0.00 0.00", "C2 0.81 -1.13 -0.01", "O3 -2.81 -0.70 0.28", "C4 0.88 -1.75 1.36", "C5 1.54 -0.82 2.38", "Ni6 0.40 -2.71 -1.41", "Si7 -2.98 -1.30 -1.24", "Si8 2.15 -1.30 -1.29", "H 1.55 -1.28 3.37", "H 2.58 -0.62 2.09", "H 1.02 0.13 2.45", "H 1.42 -2.69 1.29", "H -0.14 -1.99 1.69", "H -1.91 -0.48 0.55", "Si -0.40 0.90 -1.37", "Si 1.36 -3.92 -3.03", "Si -1.13 -2.04 -2.90", "Ni -4.69 -2.77 -1.49", "Ni 2.98 -3.42 -1.57", "Si -0.37 -4.86 -1.42", "Ni 3.06 0.12 -2.88", "Ni -2.15 -3.46 -1.52", "Ni -4.54 -0.50 -2.83", "Ni -2.00 0.11 -2.88", "Ni 0.54 -0.52 -3.05", "Si 3.97 -2.03 -2.96", "Ni 0.44 -2.59 -4.67", "Si -3.71 -3.95 -3.05", "Si 2.15 -1.09 -4.65", "Si -2.97 -1.07 -4.62", "Si -5.51 0.97 -1.38", "Ni 0.40 3.05 -1.54", "Si 1.41 1.64 -2.93", "Si -3.65 1.67 -2.94", "Ni -2.13 2.38 -1.45"]}, "run_times": ["the ground state of a slab in VASP, in PBEsol and then RPBE and then r²SCAN (91 atoms): 2,113 s on 16 vCPUs (AMD EPYC).", "a core hole of a slab in VASP, in PBEsol and then RPBE and then r²SCAN, 8 runs (91 atoms): 1,256 to 2,686 s each on 16 vCPUs (AMD EPYC, Intel Xeon)."]}